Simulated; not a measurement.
{"formula": "Ag2HgCl6", "space_group": "P2_1/c", "property": "relaxed structure and formation energy", "method": {"name": "r²SCAN+rVV10", "program": "dft", "known_error": "On compounds with a large volume per atom in our tests, it missed measured formation enthalpies by 0.06 eV per atom and volumes by 1.7% on average. Its competing phases and elements may have used any of our builds. Put on one zero, their energies agreed within 0.13 meV per atom in nine of ten, but about one magnetic run in fifty ended in another state."}, "notes": ["A learned potential took the relaxation's first steps, and DFT finished it. No distortion of lower symmetry was looked for, except any that an order of spins or orbitals brings, so the crystal may be unstable against one.", "The values with spin–orbit coupling rest on a further run, with no atom moved and the spins started along c. All the others leave it out.", "The hull is built from a list of measured and predicted phases of these elements, in the same method. Most of those were relaxed by a learned potential and then loosely by DFT, which in a few left the potential's cell as it was.", "In our tests the cohesive energies of 22 transition metals missed by 0.4 eV per atom on average, and a compound carries its elements' errors in proportion.", "A label such as Cl1 counts that element's sites, in the structure's order.", "The formation energy is relative to fcc Ag, solid Hg and Cl₂ molecules.", "Our list of phases has no other structure of this formula, so none was compared.", "Its gap is called direct or indirect in the zone of the magnetic cell, which is twice as large as the crystal's primitive cell and folds its bands.", "r²SCAN+rVV10 can choose the wrong magnetic order, or give one to a crystal that really has none."], "caution": "Some of these results are doubtful; see the notes after them.", "values": {"formation_energy_eV_per_atom": -0.64, "energy_above_hull_meV_per_atom": 25, "cohesive_energy_eV_per_atom": 2.3, "band_gap_eV": 0.26, "gap_is_direct": true, "least_direct_gap_eV": 0.26, "density_g_per_cm3": 4.76, "volume_Å3_per_atom": 24.38, "magnetic_order": "antiferromagnetic", "kind_of_order_is_decided_in_this_method": true, "net_moment_μB_per_formula_unit": 0.0, "formation_energy_with_spin_orbit_eV_per_atom": -0.637, "band_gap_with_spin_orbit_eV": 0.23, "dimensions_of_bonding": 3, "is_polar": false, "nearest_neighbours_Å": {"Ag–Cl": 2.45, "Hg–Cl": 2.57}, "neighbours": {"Ag": "6 Cl (4 at 2.45 to 2.47 and 2 at 2.85 to 2.93 Å) [AgCl₆ octahedron, uneven bonds, angles 85 to 95°]", "Hg": "6 Cl (2 at 2.57, 2 at 2.60 and 2 at 2.99 Å)", "Cl1": "2 Ag at 2.46 and 2.85 Å and 1 Hg at 2.60 Å", "Cl2": "2 Ag at 2.47 and 2.93 Å and 1 Hg at 2.57 Å", "Cl3": "2 Ag at 2.45 Å (137° apart) and 1 Hg at 2.99 Å"}, "shortest_distances_of_other_pairs_Å": {"Ag–Hg": 3.66, "Ag–Ag": 4.0}, "lowest_mixture_of_other_formulas": [{"formula": "Ag3Cl5", "space_group": "C2/m", "share_of_atoms": 0.593, "formation_energy_eV_per_atom": -0.621, "structure_is_by_analogy": true}, {"formula": "HgCl2", "space_group": "Pnma", "share_of_atoms": 0.333, "formation_energy_eV_per_atom": -0.845, "structure_is_from": "the Materials Project"}, {"formula": "Cl2", "space_group": "Cmce", "share_of_atoms": 0.074, "formation_energy_eV_per_atom": -0.207, "structure_is_from": "the Materials Project"}], "energy_above_that_mixture_meV_per_atom": 25}, "structure": {"cell": {"a": 6.49, "b": 5.874, "c": 12.686, "beta": 114.82}, "sites": [["Ag", "4e", 0.3314, -0.008, 0.8271], ["Hg", "2a", 0, 0, 0], ["Cl", "4e", 0.04, 0.2449, 0.8392], ["Cl", "4e", 0.315, 0.7449, 0.4845], ["Cl", "4e", 0.3762, 0.2612, 0.1821]], "relaxed_in": "r²SCAN+rVV10", "before_relaxation": {"source": "a calculated one from the Alexandria database", "space_group": "P2_1/c", "cell": {"a": 6.696, "b": 6.155, "c": 12.947, "beta": 111.41}, "sites": [["Ag", "4e", 0.3337, 0.0109, 0.8257], ["Hg", "2a", 0, 0, 0], ["Cl", "4e", 0.0494, 0.2439, 0.8443], ["Cl", "4e", 0.3023, 0.7274, 0.4738], ["Cl", "4e", 0.3872, 0.2341, 0.1909]]}}, "notes_on_the_results": {"notes": ["Through its 6 Cl, Ag shares edges with 1 Ag and 2 Hg, and corners with 4 Ag (Ag–Cl–Ag 134 to 137°) and 2 Hg. Through its 6 Cl, Hg shares edges with 4 Ag, and corners with 4 Ag.", "The crystal's strongest bonds, judged by their lengths, formed layers before its relaxation, and now form a three-dimensional network. A bond that joins them, Ag–Cl, has shortened from 3.16 to 2.85 Å.", "Spin–orbit coupling changes the gap by at most a third, and on average narrows the direct gaps by under a third of the least one, so the bands are taken not to be inverted by it. Its band edges weren't searched for again with spin–orbit coupling, so its gap with that may be too wide.", "In r²SCAN+rVV10, a gap as narrow as this crystal's is often half the real one, or less."]}, "run_times": {"relaxation_and_ground_state": ["The learned potential PET-MAD, first guess at the structure, which DFT may not use (18 atoms): 20 s on 4 vCPUs (AMD EPYC).", "r²SCAN+rVV10 single point, 25 runs: from 9 s (18 atoms, 60 k-points, light settings) to 2.5 min (36 atoms, 112 k-points, spin-polarised) on 16 vCPUs (Intel Xeon), summing to 14 min.", "r²SCAN+rVV10 relaxation (18 atoms, 90 k-points, 8 steps): 28 s on 16 vCPUs (Intel Xeon).", "r²SCAN+rVV10 single point with band energies, 7 runs (36 atoms, spin-polarised): from 71 s (16 k-points, bands at 16 k-points) to 3.7 min (112 k-points, bands at 70 k-points) on 16 vCPUs (Intel Xeon), summing to 15 min.", "r²SCAN+rVV10+SOC single point with band energies (36 atoms, 16 k-points, bands at 16 k-points): 79 s on 16 vCPUs (AMD EPYC).", "Together these used 8.4 vCPU-hours."]}}